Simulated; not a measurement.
{"formula": "Bi4Ti3O12", "space_group": "Aea2", "property": "Bader charges", "method": {"name": "r²SCAN, with Bader's analysis of the density", "program": "our DFT code", "known_error": "In our tests on over 100 crystals, our DFT code's and VASP's mean charges of an element differed by 0.01 e in the median, and by about 0.3 e at most, in perchlorates, where our DFT code's match a calculation with all the electrons."}, "notes": ["Sites are numbered by element in the order of the structure's list, and are given only where an element's atoms differ by 0.05 e or more.", "A Bader charge is not an oxidation state: in a salt it's usually smaller, and in an alloy it also counts how the atoms share the space.", "Our own script averages the atoms' charges, and gives any maximum of the density on a bond between two like atoms of a non-metal or metalloid to those atoms.", "The values leave out spin–orbit coupling.", "The remaining notes are on the crystal's structure and ground state.", "With spin–orbit coupling a gap in r²SCAN is usually too narrow, so it needn't be nearer the real one than the gap without."], "caution": "The crystal's structure or ground state is in some doubt; see the notes after the results.", "values": {"mean_charges_e": {"Bi": 2.0, "Ti": 2.31, "O": -1.24}, "charges_of_unlike_sites_e": {"O1": -1.17, "O2": -1.29, "O3": -1.25, "O4": -1.27, "O5": -1.23, "O6": -1.25}, "mean_basin_volumes_Å3": {"Bi": 17.7, "Ti": 7.1, "O": 12.8}}, "structure": {"cell": {"a": 5.425, "b": 33.003, "c": 5.478}, "sites": [["Bi", "8b", 0.0006, 0.0662, 0], ["Bi", "8b", 0.023, 0.2114, 0.0219], ["Ti", "4a", 0, 0, 0.4551], ["Ti", "8b", 0.002, 0.3723, 0.9498], ["O", "8b", 0.0578, 0.1801, 0.4408], ["O", "8b", 0.0701, 0.4416, 0.9042], ["O", "8b", 0.2059, 0.3766, 0.6389], ["O", "8b", 0.2272, 0.11, 0.7009], ["O", "8b", 0.2387, 0.2501, 0.7443], ["O", "8b", 0.2454, 0.0092, 0.1687]], "relaxed_in": "r²SCAN", "starting_structure": "a calculated one from the Materials Project"}, "ground_state": {"method": "r²SCAN", "program": "our DFT code", "energy_above_hull_meV_per_atom": 0, "magnetic_order": "none"}, "notes_on_the_results": {"notes": ["The remaining notes are on the crystal's structure and ground state.", "The ground state's band edges weren't searched for again with spin–orbit coupling, so its gap with that may be too wide.", "Without spin–orbit coupling, a wide gap in r²SCAN of an oxide of Bi is typically within about 10% of the measured edge of absorption."]}, "run_times": {"this_property": ["Our DFT code, r²SCAN single point with Bader charges (38 atoms, 96 k-points): 31 s on 16 vCPUs (AMD EPYC)."]}}